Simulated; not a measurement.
{"formula": "CsRb2Mo3F12", "space_group": "R-3m", "property": "electric field gradients and quadrupole couplings", "method": {"name": "r²SCAN+U (U = 2.7 eV on Mo)", "program": "dft", "known_error": "In our tests on 74 crystals, none a known magnet or with a U, 83 quadrupole couplings lay typically 10% from the measured ones, but small ones can be far off, and in four salts with nearly degenerate d orbitals Fe's Mössbauer splittings were mostly 1.6 to 3 times too large."}, "notes": ["The gradients are for atoms at rest. Vzz is the tensor's principal value of largest size. A coupling is the size of eQVzz/h, for the isotope's tabulated quadrupole moment Q (Stone, IAEA, INDC(NDS)-0833, 2021). A site's number counts its element's sites in the structure's order.", "The gradients are those of the magnetic state, whose order, uneven filling of the orbitals or slight distortion can give a site a gradient or an asymmetry that the structure's symmetry forbids. Where it makes a site's atoms differ, the largest is given. An NQR line leaves out the hyperfine field of that order, which would split it.", "The remaining notes are on the crystal's structure and ground state.", "The gap in r²SCAN+U may be too narrow, but a U on Mo or W can also open a gap in a crystal that is really a metal.", "r²SCAN+U can choose the wrong magnetic order, or give one to a crystal that really has none."], "caution": "The crystal's structure or ground state is in some doubt; see the notes after the results.", "values": {"sites": {"Cs": {"Vzz_1e21_V_per_m2": 8.82, "asymmetry": 0.0, "isotope": "133Cs", "quadrupole_coupling_size_MHz": 0.731, "highest_NQR_line_MHz": 0.157}, "Rb": {"Vzz_1e21_V_per_m2": -3.72, "asymmetry": 0.0, "Vzz_axis": "along c", "isotope": "87Rb", "quadrupole_coupling_size_MHz": 12.0, "highest_NQR_line_MHz": 6.0}, "Mo": {"Vzz_1e21_V_per_m2": -12.4, "asymmetry": 0.13, "isotope": "95Mo", "quadrupole_coupling_size_MHz": 6.6, "highest_NQR_line_MHz": 1.97}, "F1": {"Vzz_1e21_V_per_m2": 9.74, "asymmetry": 0.45}, "F2": {"Vzz_1e21_V_per_m2": 8.0, "asymmetry": 0.09}}}, "structure": {"cell": {"a": 7.795, "c": 19.344}, "sites": [["Cs", "3a", 0, 0, 0], ["Rb", "6c", 0, 0, 0.3728], ["Mo", "9d", 0.5, 0, 0.5], ["F", "18h", 0.1307, 0.8693, 0.145], ["F", "18h", 0.1351, 0.8649, 0.7312]], "relaxed_in": "r²SCAN+U (U = 2.7 eV on Mo)", "starting_structure": "a calculated one from the Alexandria database"}, "ground_state": {"method": "r²SCAN+U", "program": "dft", "energy_above_hull_meV_per_atom": 28, "magnetic_order": "ferromagnetic", "kind_of_order_is_decided_in_this_method": false}, "notes_on_the_results": {"notes": ["The remaining notes are on the crystal's structure and ground state.", "The magnetic order is undecided, since the lowest states are too close to rank with confidence.", "The gap depends on the order: in r²SCAN+U and on the same k-points, another state, with a net moment of 3.0 μB per formula unit, has a gap that is 0.18 eV narrower."]}, "run_times": {"this_property": ["r²SCAN+U single point with electric field gradients (18 atoms, 128 k-points, spin-polarised): 27 s on 16 vCPUs (Intel Xeon)."]}}